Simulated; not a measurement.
{"molecule": "Ni(OH)(acac)", "what": "How (acetylacetonato)(hydroxo)nickel ionises, takes up an electron and breaks into ions, in the gas", "formula": "C5H8NiO3", "ligands": {"OH": "hydroxo", "acac": "acetylacetonato"}, "about": "Each species is calculated as one molecule in vacuum, in its lowest form found. Molecules are chosen to fill series, and some have never been made.", "series": ["The ions of M(OH)(acac), in the gas", "The ions of Ni(acac)X, in the gas", "The ions of Ni(OH)X, in the gas", "The ions of Ni(OH)₂₋ₙ(acac)ₙ, in the gas", "Ions by the loss of OH from M(OH)(acac), in the gas", "Ions by the loss of X from Ni(acac)X, in the gas", "Ions by the loss of OH from Ni(OH)X, in the gas", "Ions by the loss of acac from M(OH)(acac), in the gas", "Ions by the loss of acac from Ni(acac)X, in the gas", "Ions by the loss of X from Ni(OH)X, in the gas"], "method": {"program": "PySCF 2.15.1, with density fitting. Our own code converges most of its orbitals, by direct minimisation, moves the atoms, and does some of its sums in a faster order.", "structures": "Relaxed in ωB97X-D3(BJ) and def2-TZVP (def2-SVP on C and H past 12 atoms), with core potentials beyond Kr, and with diffuse s and p functions for an anion. Differences of its forces gave the harmonic vibrations. Hirshfeld's charges and spins rest on spherical, spin-restricted Hartree–Fock atoms in their ground configurations, with fractional fillings.", "search": "A neutral's shapes, conformers and spins were searched with the learned potential OrbMol-v2, and then with DFT. Each ion was relaxed in its likely spins, first in def2-SVP, from the neutral's structure, from forms that the potential proposed and, with up to 8 atoms, from stretched and bent ones. It's the lowest form that any start reached, even if its bonds changed. Other isomers weren't searched for, and may lie lower.", "energies": "Differences of single points on those structures, with all electrons and scalar relativity (X2C), in x2c-TZVPPall with diffuse s, p and d functions (on H, x2c-TZVPall with a diffuse s). Each electronic state is the lowest found in ωB97X-D3(BJ), and the other methods start from it. Open shells are unrestricted, and so is a singlet where that was found to lower it. The main method is ωB97M-V, whose VV10 term is added after convergence, and B2GP-PLYP is a double hybrid. Each species has the spin that is lowest in ωB97M-V, unless all three other functionals put another lower. PBE0, and r²SCAN more so, tend to spread a hole or an extra electron too widely, which makes such ions too stable. An anion counts only if it holds its electron, in ωB97M-V and at its own structure, since the energy of one that doesn't depends on the basis.", "shared_terms": "Every method's value includes the same spin–orbit shift, from two-component X2C with Boettger's screening, in a split-valence basis, with 30% exact and 70% non-collinear Slater exchange, whose spin part is scaled where a transition metal's spin would otherwise change. In tests that scaling itself lowered a state by up to 0.14 eV (2% of an ionisation energy), and which states had it isn't recorded. The shift can also miss much of a degenerate level's lowering, which matters most in small radicals of heavy metals. Adiabatic values and thresholds are for 0 K, with the same unscaled zero-point energies. Vertical ones have none. An affinity is positive where the anion lies below the neutral.", "neutrals_whose_search_was_refined_in_PBE0-D3(BJ)_in_dft": ["Ni(OH)(acac)", "Ni(acac)", "OH", "acac"]}, "checks_against_measurements": ["On 24 measured vertical ionisation energies of transition metals' compounds (d⁰ and d¹⁰ halides and oxides, metallocenes and two carbonyls), ωB97M-V is off by a mean of 0.22 eV (2.3%), which passes the limit of 5% that was set beforehand, as do its trends. It had no case like this one, so this counts as unchecked.", "On 23 measured adiabatic ionisation energies of transition metals' compounds (small oxides, carbonyls, Cp compounds and three monofluorides), ωB97M-V is off by a mean of 0.22 eV (2.9%), which passes the limit of 5% that was set beforehand, as do its trends. It had no case like this one, so this counts as unchecked.", "On 36 measured adiabatic electron affinities of transition metals' compounds (mostly oxides and carbonyls, with only two halides), ωB97M-V is off by a mean of 0.20 eV (9.8%), which passes the limit of 12% that was set beforehand, as do its trends. It had no case like this one, so this counts as unchecked.", "On 14 measured vertical detachment energies (two thirds of them of metal halides' closed-shell anions), ωB97M-V is off by a mean of 0.13 eV (2.7%), but that is too few to judge. It gave no value for 1 more. Its mean signed error is -2.0%, and its largest is 0.22 eV. Its differences between related molecules are 17% off, and 5 of the 5 that are clearly not zero have the right sign. The other methods' mean errors are PBE0-D3(BJ) 11.1% on 14, r²SCAN-D4 15.0% on 14, B2GP-PLYP-D3(BJ) 5.4% on 14, CCSD(T) 1.2% on 14.", "On 16 measured thresholds of dissociative ionisation (of halomethanes, three hydrides and three carbonyls), ωB97M-V is off by a mean of 0.25 eV (2.1%), which passes the limit of 3% that was set beforehand, as do its trends. It had no case like this one, so this counts as unchecked.", "Vertical affinities and the other thresholds have no check of their own."], "check_of_the_search": "120 of these molecules, of up to 25 atoms, were drawn at random and calculated again from other starts, with twice the search. Of 63 main-group ones, 59 kept their ionisation energies and adiabatic affinity within 0.05 eV (about 0.5% of an ionisation energy), and in 1 a value changed by over 0.2 eV or only one search found the ion. Of 57 with a transition metal, 54 kept their ionisation energies and adiabatic affinity within 0.05 eV (about 0.5% of an ionisation energy), and in none a value changed by over 0.2 eV or only one search found the ion.", "check_in_a_second_code": "Psi4 1.11 repeated ωB97M-V's single points for 56 small molecules drawn at random, from its own first guess and with no search for the electronic state. Of 99 adiabatic ionisation energies and affinities, 88 agree within 0.02 eV (about 0.2% of an ionisation energy, or 1% of an affinity), and 9 differ by over 0.1 eV. In 8 of those Psi4's total energies are the higher, as they would be if it stopped in a higher state. The median difference is 0.3 meV. ", "doubts": ["Some of these results are doubtful; see the notes after them."], "ionisation": {"vertical_ionisation_energy": {"eV": {"ωB97M-V": 8.92, "PBE0-D3(BJ)": 8.82, "r²SCAN-D4": 8.21, "B2GP-PLYP-D3(BJ)": 9.02}, "agreement": "They agree on its sign, and span 0.81 eV (9% of ωB97M-V's).", "of_which_eV": {"spin–orbit": 0.0}}, "adiabatic_ionisation_energy": {"eV": {"ωB97M-V": 8.49, "PBE0-D3(BJ)": 8.45, "r²SCAN-D4": 8.41, "B2GP-PLYP-D3(BJ)": 8.59}, "agreement": "They agree on its sign, and span 0.18 eV (2% of ωB97M-V's).", "of_which_eV": {"zero-point": -0.06, "spin–orbit": 0.0}}, "the_ion's_relaxation_from_the_neutral's_structure_in_ωB97M-V_eV": -0.37, "the_orbital_that_is_emptied_in_ωB97M-V": {"percent_on": {"C 2p": 59, "O 2p": 35}, "rms_radius_Å": 1.7, "without_that_electron_it_is_a": "doublet"}}, "attachment": {"vertical_electron_affinity": {"eV": {"ωB97M-V": 0.77, "PBE0-D3(BJ)": 0.78, "r²SCAN-D4": 0.99, "B2GP-PLYP-D3(BJ)": -0.16}, "agreement": "They disagree on its sign, and span 1.15 eV (149% of ωB97M-V's).", "of_which_eV": {"spin–orbit": 0.0}}, "adiabatic_electron_affinity": {"eV": {"ωB97M-V": 1.14, "PBE0-D3(BJ)": 1.05, "r²SCAN-D4": 1.1, "B2GP-PLYP-D3(BJ)": 1.0}, "agreement": "They agree on its sign, and span 0.14 eV (12% of ωB97M-V's).", "of_which_eV": {"zero-point": 0.06, "spin–orbit": 0.0}}, "anion's_vertical_detachment_energy": {"eV": {"ωB97M-V": 1.49, "PBE0-D3(BJ)": 1.43, "r²SCAN-D4": 1.59, "B2GP-PLYP-D3(BJ)": 1.34}, "agreement": "They agree on its sign, and span 0.25 eV (17% of ωB97M-V's).", "of_which_eV": {"spin–orbit": -0.01}}, "the_ion's_relaxation_from_the_neutral's_structure_in_ωB97M-V_eV": -0.31, "the_extra_electron's_orbital_in_the_relaxed_anion_in_ωB97M-V": {"percent_on": {"Ni 3d": 78, "Ni 4s": 18}, "rms_radius_Å": 1.1, "without_that_electron_it_is_a": "triplet"}}, "breaking": {"a_threshold_is": "The least energy that an electron has to bring, for two parts at rest in their lowest forms. An ion can appear later than that, since no barrier or rate of breaking is calculated, and attachment happens only at the molecule's resonances, which aren't calculated either. A negative threshold means that the step gives out energy. To break a bond into neutrals or an ion pair, an electron usually has to excite the molecule first, which can take several eV more than the energy given. Only the breaks that are listed were calculated, and another, such as one within a ligand or the loss of H2 or HX, may need less.", "breaks": [{"parts": [{"species": "Ni(acac)", "name": "(acetylacetonato)nickel", "spins": {"Ni(acac)": "doublet", "Ni(acac)⁺": "triplet", "Ni(acac)⁻": "triplet"}, "in_ωB97M-V_eV": {"adiabatic ionisation energy": 7.24, "adiabatic electron affinity": 0.23}}, {"species": "OH", "name": "hydroxyl radical", "spins": {"OH": "doublet", "OH⁺": "triplet", "OH⁻": "singlet"}, "in_ωB97M-V_eV": {"adiabatic ionisation energy": 12.98, "adiabatic electron affinity": 1.7}}], "thresholds": [{"bond dissociation energy at 0 K": "Ni(OH)(acac) → Ni(acac) + OH", "eV": {"ωB97M-V": 3.54, "PBE0-D3(BJ)": 3.52, "r²SCAN-D4": 3.7, "B2GP-PLYP-D3(BJ)": 3.07}, "agreement": "They agree on its sign, and span 0.63 eV (18% of ωB97M-V's).", "of_which_eV": {"zero-point": -0.13, "spin–orbit": 0.0}}, {"dissociative ionisation": "e⁻ + Ni(OH)(acac) → Ni(acac)⁺ + OH + 2 e⁻", "eV": {"ωB97M-V": 10.78, "PBE0-D3(BJ)": 10.65, "r²SCAN-D4": 10.8, "B2GP-PLYP-D3(BJ)": 10.78}, "agreement": "They agree on its sign, and span 0.15 eV (1% of ωB97M-V's).", "of_which_eV": {"zero-point": -0.12, "spin–orbit": -0.01}, "dissociation_energy_of_Ni(OH)(acac)⁺_into_these_in_ωB97M-V_eV": 2.29}, {"dissociative ionisation": "e⁻ + Ni(OH)(acac) → Ni(acac) + OH⁺ + 2 e⁻", "eV": {"ωB97M-V": 16.51, "PBE0-D3(BJ)": 16.47, "r²SCAN-D4": 16.69, "B2GP-PLYP-D3(BJ)": 16.0}, "agreement": "They agree on its sign, and span 0.69 eV (4% of ωB97M-V's).", "of_which_eV": {"zero-point": -0.17, "spin–orbit": 0.0}, "dissociation_energy_of_Ni(OH)(acac)⁺_into_these_in_ωB97M-V_eV": 8.03}, {"dissociative attachment": "e⁻ + Ni(OH)(acac) → Ni(acac)⁻ + OH", "eV": {"ωB97M-V": 3.31, "PBE0-D3(BJ)": 3.15, "r²SCAN-D4": 3.19, "B2GP-PLYP-D3(BJ)": 2.81}, "agreement": "They agree on its sign, and span 0.50 eV (15% of ωB97M-V's).", "of_which_eV": {"zero-point": -0.16, "spin–orbit": 0.0}, "dissociation_energy_of_Ni(OH)(acac)⁻_into_these_in_ωB97M-V_eV": 4.45}, {"dissociative attachment": "e⁻ + Ni(OH)(acac) → Ni(acac) + OH⁻", "eV": {"ωB97M-V": 1.83, "PBE0-D3(BJ)": 1.94, "r²SCAN-D4": 2.08, "B2GP-PLYP-D3(BJ)": 1.33}, "agreement": "They agree on its sign, and span 0.75 eV (41% of ωB97M-V's).", "of_which_eV": {"zero-point": -0.12, "spin–orbit": 0.0}, "dissociation_energy_of_Ni(OH)(acac)⁻_into_these_in_ωB97M-V_eV": 2.97}, {"ion pair": "e⁻ + Ni(OH)(acac) → Ni(acac)⁺ + OH⁻ + e⁻", "eV": {"ωB97M-V": 9.07, "PBE0-D3(BJ)": 9.08, "r²SCAN-D4": 9.18, "B2GP-PLYP-D3(BJ)": 9.04}, "agreement": "They agree on its sign, and span 0.14 eV (2% of ωB97M-V's).", "of_which_eV": {"zero-point": -0.11, "spin–orbit": -0.01}}]}, {"parts": [{"species": "Ni(OH)", "name": "hydroxonickel", "spins": {"Ni(OH)": "doublet", "Ni(OH)⁺": "triplet", "Ni(OH)⁻": "triplet"}, "in_ωB97M-V_eV": {"adiabatic ionisation energy": 8.36, "adiabatic electron affinity": 0.98}}, {"species": "acac", "name": "the neutral radical of the acetylacetonato ligand", "spins": {"acac": "doublet", "acac⁺": "singlet", "acac⁻": "singlet"}, "in_ωB97M-V_eV": {"adiabatic ionisation energy, to acac⁺ (rearranged)": 8.28, "adiabatic electron affinity": 2.71}, "notes": ["acac⁺ has 1 new O–C contact at a bonding distance (1.54 Å).", "In the search's def2-SVP, the lowest form with the neutral's bonds is a triplet 1.3 eV higher, which may not be a minimum."]}], "thresholds": [{"bond dissociation energy at 0 K": "Ni(OH)(acac) → Ni(OH) + acac", "eV": {"ωB97M-V": 4.13, "PBE0-D3(BJ)": 4.19, "r²SCAN-D4": 4.4, "B2GP-PLYP-D3(BJ)": 4.7}, "agreement": "They agree on its sign, and span 0.57 eV (14% of ωB97M-V's).", "of_which_eV": {"zero-point": -0.14, "spin–orbit": -0.01}}, {"dissociative ionisation": "e⁻ + Ni(OH)(acac) → Ni(OH)⁺ + acac + 2 e⁻", "eV": {"ωB97M-V": 12.49, "PBE0-D3(BJ)": 12.49, "r²SCAN-D4": 12.71, "B2GP-PLYP-D3(BJ)": 12.76}, "agreement": "They agree on its sign, and span 0.27 eV (2% of ωB97M-V's).", "of_which_eV": {"zero-point": -0.14, "spin–orbit": -0.01}, "dissociation_energy_of_Ni(OH)(acac)⁺_into_these_in_ωB97M-V_eV": 4.0}, {"dissociative ionisation": "e⁻ + Ni(OH)(acac) → Ni(OH) + acac⁺ (rearranged) + 2 e⁻", "eV": {"ωB97M-V": 12.42, "PBE0-D3(BJ)": 12.56, "r²SCAN-D4": 12.82, "B2GP-PLYP-D3(BJ)": 13.01}, "agreement": "They agree on its sign, and span 0.59 eV (5% of ωB97M-V's).", "of_which_eV": {"zero-point": -0.11, "spin–orbit": -0.01}, "dissociation_energy_of_Ni(OH)(acac)⁺_into_these_in_ωB97M-V_eV": 3.93}, {"dissociative attachment": "e⁻ + Ni(OH)(acac) → Ni(OH)⁻ + acac", "eV": {"ωB97M-V": 3.15, "PBE0-D3(BJ)": 3.1, "r²SCAN-D4": 3.23, "B2GP-PLYP-D3(BJ)": 3.52}, "agreement": "They agree on its sign, and span 0.42 eV (13% of ωB97M-V's).", "of_which_eV": {"zero-point": -0.16, "spin–orbit": -0.01}, "dissociation_energy_of_Ni(OH)(acac)⁻_into_these_in_ωB97M-V_eV": 4.29}, {"dissociative attachment": "e⁻ + Ni(OH)(acac) → Ni(OH) + acac⁻", "eV": {"ωB97M-V": 1.42, "PBE0-D3(BJ)": 1.5, "r²SCAN-D4": 1.69, "B2GP-PLYP-D3(BJ)": 1.89}, "agreement": "They agree on its sign, and span 0.47 eV (33% of ωB97M-V's).", "of_which_eV": {"zero-point": -0.13, "spin–orbit": -0.01}, "dissociation_energy_of_Ni(OH)(acac)⁻_into_these_in_ωB97M-V_eV": 2.56}, {"ion pair": "e⁻ + Ni(OH)(acac) → Ni(OH)⁺ + acac⁻ + e⁻", "eV": {"ωB97M-V": 9.78, "PBE0-D3(BJ)": 9.81, "r²SCAN-D4": 10.0, "B2GP-PLYP-D3(BJ)": 9.95}, "agreement": "They agree on its sign, and span 0.22 eV (2% of ωB97M-V's).", "of_which_eV": {"zero-point": -0.14, "spin–orbit": -0.01}}]}], "notes": ["In ωB97M-V the lowest dissociative ionisation here is e⁻ + Ni(OH)(acac) → Ni(acac)⁺ + OH + 2 e⁻, at 10.78 eV. It's the lowest in the other methods too.", "In ωB97M-V the lowest dissociative attachment here is e⁻ + Ni(OH)(acac) → Ni(OH) + acac⁻, at 1.42 eV. Another is lower in B2GP-PLYP-D3(BJ)."]}, "structures": [{"species": "Ni(OH)(acac)", "spin": "triplet", "⟨S²⟩_in_ωB97M-V": 2.01, "spins_relaxed": ["singlet", "triplet"], "electronic_energies_of_other_low_spins_over_this_one_eV": {"singlet": {"ωB97M-V": 0.42, "PBE0-D3(BJ)": 0.38, "r²SCAN-D4": 0.33, "B2GP-PLYP-D3(BJ)": 0.5, "note": "This is a mixture of spins (⟨S²⟩ is 0.77 in ωB97M-V), so the pure singlet's gap may differ much."}}, "in_ωB97X-D3(BJ)": {"parts": [{"part": "Ni", "count": 1, "Hirshfeld_charge_e": 0.43, "Hirshfeld_spin": 1.65}, {"part": "OH", "count": 1, "distances_Å": {"Ni–O": 1.762}, "Hirshfeld_charge_e": -0.26, "Hirshfeld_spin": 0.2}, {"part": "acac", "count": 1, "distances_Å": {"Ni–O": [1.876, 1.954]}, "Hirshfeld_charge_e": -0.18, "Hirshfeld_spin": 0.15}], "angles_degrees": {"O–Ni–O": [95, 108, 157]}, "zero_point_energy_eV": 3.447, "atoms_Å": "Ni 0.000 0.000 0.000; O -1.744 -0.209 -0.138; H -2.215 -0.628 0.589; C 3.987 1.190 -0.365; C 2.768 0.542 0.239; O 1.695 0.657 -0.459; C 2.860 -0.121 1.465; C 1.779 -0.769 2.110; C 2.016 -1.464 3.430; O 0.594 -0.826 1.668; H 3.785 2.262 -0.513; H 4.169 0.753 -1.359; H 4.882 1.068 0.259; H 3.833 -0.147 1.957; H 3.057 -1.385 3.770; H 1.347 -1.027 4.187; H 1.743 -2.525 3.327"}}, {"species": "Ni(OH)(acac)⁺", "spin": "doublet", "⟨S²⟩_in_ωB97M-V": 1.75, "spins_relaxed": ["doublet", "quartet"], "electronic_energies_of_other_low_spins_over_this_one_eV": {"quartet": {"ωB97M-V": 0.03, "PBE0-D3(BJ)": 0.04, "r²SCAN-D4": 0.05, "B2GP-PLYP-D3(BJ)": 0.03}}, "starts_relaxed": {"by the learned potential": 52, "by DFT": 5}, "in_ωB97X-D3(BJ)": {"parts": [{"part": "Ni", "count": 1, "Hirshfeld_charge_e": 0.51, "Hirshfeld_spin": 1.58}, {"part": "OH", "count": 1, "distances_Å": {"Ni–O": 1.715}, "Hirshfeld_charge_e": -0.13, "Hirshfeld_spin": 0.32}, {"part": "acac", "count": 1, "distances_Å": {"Ni–O": [1.952, 2.018]}, "Hirshfeld_charge_e": 0.63, "Hirshfeld_spin": -0.89}], "angles_degrees": {"O–Ni–O": [89, 112, 158]}, "zero_point_energy_eV": 3.383, "atoms_Å": "Ni 0.000 0.000 0.000; O -1.666 -0.333 -0.234; H -2.285 -0.780 0.354; C 4.036 1.432 -0.240; C 2.818 0.756 0.294; O 1.764 0.751 -0.366; C 2.905 0.108 1.609; C 1.806 -0.616 2.278; C 2.086 -1.221 3.615; O 0.692 -0.721 1.754; H 4.326 2.251 0.441; H 3.843 1.832 -1.243; H 4.880 0.723 -0.267; H 3.864 0.165 2.132; H 2.916 -1.943 3.530; H 2.410 -0.437 4.319; H 1.190 -1.724 4.000"}}, {"species": "Ni(OH)(acac)⁻", "spin": "doublet", "⟨S²⟩_in_ωB97M-V": 0.77, "spins_relaxed": ["doublet", "quartet"], "starts_relaxed": {"by the learned potential": 28, "by DFT": 3}, "in_ωB97X-D3(BJ)": {"parts": [{"part": "Ni", "count": 1, "Hirshfeld_charge_e": -0.02, "Hirshfeld_spin": 0.93}, {"part": "OH", "count": 1, "distances_Å": {"Ni–O": 1.872}, "Hirshfeld_charge_e": -0.45, "Hirshfeld_spin": 0.04}, {"part": "acac", "count": 1, "distances_Å": {"Ni–O": [2.024, 2.025]}, "Hirshfeld_charge_e": -0.53, "Hirshfeld_spin": 0.02}], "angles_degrees": {"O–Ni–O": [89, 135]}, "zero_point_energy_eV": 3.382, "atoms_Å": "Ni 0.000 0.000 0.000; O -1.370 0.393 -1.214; H -1.882 1.137 -0.876; C 1.109 -2.460 3.394; C 1.247 -1.447 2.262; O 0.210 -1.240 1.587; C 2.507 -0.833 2.065; C 2.766 0.120 1.050; C 4.173 0.700 0.947; O 1.939 0.545 0.207; H 0.785 -3.425 2.973; H 0.320 -2.121 4.084; H 2.044 -2.605 3.956; H 3.327 -1.111 2.731; H 4.859 0.299 1.709; H 4.576 0.485 -0.055; H 4.117 1.796 1.050"}}], "notes_on_the_results": {"doubts": ["The double hybrid lies 0.93 eV outside the other functionals' range for the vertical electron affinity. Either side may be wrong, as where one determinant describes a species badly.", "The quartet of Ni(OH)(acac)⁺ lies too close to its doublet to be sure of its spin.", "In ωB97M-V, Ni(OH)(acac)⁺ is a mixture of spins (⟨S²⟩ is 1.75, against 0.75 for a pure doublet), and no energy is corrected for that.", "In the reference determinant of B2GP-PLYP-D3(BJ), Ni(OH)(acac)⁻ is a mixture of spins (⟨S²⟩ is 1.24, against 0.75 for a pure doublet), which makes B2GP-PLYP-D3(BJ) less sure.", "In the reference determinant of B2GP-PLYP-D3(BJ), Ni(OH) is a mixture of spins (⟨S²⟩ is 1.60, against 0.75 for a pure doublet), which makes B2GP-PLYP-D3(BJ) less sure.", "In B2GP-PLYP-D3(BJ), Ni(OH) slid away from the electronic state that it started in.", "The methods disagree on the spin of Ni(OH)⁻: the singlet is lower in B2GP-PLYP-D3(BJ), by up to 0.42 eV. The relaxed Ni(OH)⁻ is taken as the triplet in every method.", "In ωB97M-V, Ni(OH)(acac)⁺ at the neutral's structure is a mixture of spins (⟨S²⟩ is 1.73, against 0.75 for a pure doublet), and no energy is corrected for that.", "In r²SCAN-D4, Ni(OH)(acac)⁺ at the neutral's structure slid away from the electronic state that it started in.", "In the reference determinant of B2GP-PLYP-D3(BJ), Ni(OH)(acac)⁻ at the neutral's structure is a mixture of spins (⟨S²⟩ is 1.64, against 0.75 for a pure doublet), which makes B2GP-PLYP-D3(BJ) less sure.", "In B2GP-PLYP-D3(BJ), Ni(OH)(acac)⁻ at the neutral's structure slid away from the electronic state that it started in.", "In r²SCAN-D4 the adiabatic ionisation energy is above the vertical one, by up to 0.26 eV in electronic energy, which a method's own lowest structures and states couldn't give. These are single points on ωB97X-D3(BJ)'s, so at least one of the two values is poor there."]}, "run_times": ["ωB97X-D3(BJ) relaxations of a neutral species, with its vibrations, and its single points in four functionals and with spin–orbit coupling, and its ions at that structure, its Hartree–Fock orbitals and its dipole in small fields, in PySCF, 3 runs (14 to 17 atoms): 653 to 3,232 s each on 8 vCPUs (AMD EPYC).", "search over the ions' shapes, conformers and spins, with the learned potential OrbMol-v2, 4 runs (3 to 17 atoms): 18 to 151 s each on 4 vCPUs (AMD EPYC).", "ωB97X-D3(BJ) relaxations of a cation, with its vibrations, and its single points in four functionals and with spin–orbit coupling, in PySCF, 3 runs (14 to 17 atoms): 431 to 3,489 s each on 8 vCPUs (AMD EPYC, Intel Xeon).", "ωB97X-D3(BJ) relaxations of an anion, with its vibrations, and its single points in four functionals and with spin–orbit coupling, in PySCF, 3 runs (14 to 17 atoms): 517 to 2,695 s each on 8 vCPUs (AMD EPYC, Intel Xeon).", "ωB97X-D3(BJ) relaxations of a neutral species, with its vibrations, and its single points in four functionals and with spin–orbit coupling, and its ions at that structure, its Hartree–Fock orbitals and its dipole in small fields, in PySCF, 2 runs (2 to 3 atoms): 21 to 290 s each on 4 vCPUs (AMD EPYC).", "ωB97X-D3(BJ) relaxations of a cation, with its vibrations, and its single points in four functionals and with spin–orbit coupling, in PySCF, 2 runs (2 to 3 atoms): 16 to 206 s each on 4 vCPUs (AMD EPYC).", "ωB97X-D3(BJ) relaxations of an anion, with its vibrations, and its single points in four functionals and with spin–orbit coupling, in PySCF, 2 runs (2 to 3 atoms): 16 to 391 s each on 4 vCPUs (AMD EPYC).", "search over shapes, conformers and spins, with the learned potential OrbMol-v2 (3 atoms): 11 s on 4 vCPUs (AMD EPYC)."]}